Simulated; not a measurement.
{"fragment": "Zn(C2H5)", "formula": "ZnC2H5", "face": "Rh(111)", "about": "Part of a network of reactions for the thermal atomic layer deposition of Rh on itself. The slab was cut from the crystal at rev-vdW-DF2's lattice (a = 3.811 Å), and is 6.6 Å thick, with its lowest 50% of atoms held. In rev-vdW-DF2's tests of this slab with Cl, CO and an adatom, a finer k-mesh than the energies' moved an energy of adsorption by up to 0.01 eV (0.6%), a wider cell (where the site was the same) by 0.04 eV (2.1%), and more held layers by 0.06 eV (3.0%), where the percentages are of those energies' mean size. The clean slab has no moment in rev-vdW-DF2, but r²SCAN+rVV10 has a magnetic state that is 3 meV an atom lower, which isn't used.", "method": "Plane-wave PAW DFT. rev-vdW-DF2 made the structures and vibrations, from starts that learned potentials proposed, and r²SCAN+rVV10, optB88-vdW and RPBE are single points on those structures. optB88-vdW is close kin to rev-vdW-DF2, so their agreement shows little, and RPBE has no dispersion, so it binds large fragments too weakly. A star marks what is adsorbed. Each fragment is alone in its cell on a clean face, where a film that grows is crowded and rough. Energies are electronic, with no zero-point energy unless they say so. The slab is Rh64, with its lowest 32 atoms held, in a cell of 1.01 nm² by 25 Å, with a dipole correction. Its k-mesh is 2×2 shifted for structures and 3×3 shifted for energies, which are extrapolated from a Gaussian smearing of 0.2 eV. Each energy had a search for lower electronic states. rev-vdW-DF2's also tested for a magnet, and the other methods have spin only where it found one. Free molecules and solids were relaxed in rev-vdW-DF2 too, in cells and meshes of their own, and each method has one cutoff for them and the slab. Atoms count as bonded within 1.22 times the sum of their covalent radii plus 0.1 Å, and hollows of different stacking aren't told apart. Wavenumbers are with the slab held still, so by the reduced mass the stretch of a bond to one of its atoms is too low, by up to about half where that atom is much the lighter.", "search": "The learned potential PET-MAD relaxed 112 starts, which were made by docking it at random sites. It then tried 64 changes to the lowest. Another learned potential relaxed 144 more starts. DFT relaxed 5 of the proposed structures.", "known_errors": ["Against 9 binding energies of H, O and small molecules on Ru, Rh and Ir, derived from measurements, the mean absolute error was 0.33 eV (29% of the mean size) in rev-vdW-DF2, 0.49 (43%) in r²SCAN+rVV10, 0.33 (29%) in optB88-vdW and 0.29 (25%) in RPBE. In rev-vdW-DF2, all of them were too strong. RPBE's error is mostly that of NH₃ and two alkanes, which it binds too weakly or not at all. In rev-vdW-DF2, 7 differences between them of over 0.2 eV (0.61 on average) were 25% off, and 100% had the right sign. So rev-vdW-DF2 missed our pass mark (0.2 eV and 25%, with differences under 50% off and 85% right in sign). Trends between faces are barely tested. No measured case had a halogen, a precursor or a large ligand, or was on Mo or a compound.", "In all 26 whole reactions that were checked against tabulated enthalpies (of metal halides, carbonyls and RuO₄), all four methods put the way from the gaseous precursor to the film too far uphill, by a mean 1.6 to 1.9 eV a molecule (47% to 57% of the mean size). Their spread doesn't show this error, and how it's shared among the steps is unknown.", "A random 75 early fragments were searched again, about three times as hard and from another seed. In rev-vdW-DF2 that found a state over 0.1 eV lower (3% of a mean formation energy) in 6 of them, by at most 0.8 eV. The larger ones among them had had about 50 to 65 starts on PET-MAD, where later ones have 112."], "first_starts_that_became_something_else_on_PET-MAD": {"Zn* + C2H5*": 27}, "formation_energy_eV": {"reaction": "Zn(solid) + 2 CH4(g) → Zn(C2H5)* + 1.5 H2(g)", "rev-vdW-DF2": 0.5, "r²SCAN+rVV10": 0.64, "optB88-vdW": 0.45, "RPBE": 0.92, "range": "0.47 eV, 75% of their mean size (0.19 eV without RPBE)", "signs": "agree"}, "in_rev-vdW-DF2": {"bonded": "Zn to 3 Rh", "bonds_to_the_slab_Å": {"Zn1–Rh(s)": [2.59, 2.63, 2.63]}, "own_bonds_Å": {"Zn1–C2": 1.98, "C2–H3": 1.1, "C2–H4": 1.1, "C2–C5": 1.53, "C5–H6": 1.1, "C5–H7": 1.1, "C5–H8": 1.1}, "bader_charge_e": 0.3, "bader_charges_e": {"Zn1": 0.53, "C2": -0.25, "H3": 0.0, "H4": 0.0, "C5": 0.04, "H6": -0.01, "H7": -0.01, "H8": -0.01}, "work_function_eV": {"clean": 5.43, "with_it": 5.13}, "d_band_centre_of_the_bonded_atoms_when_clean_eV": -1.77, "largest_move_of_a_slab_atom_Å": 0.03, "wavenumbers_cm-1": "25i 36 53 55 68 138 218 220 489 610 887 920 984 1108 1204 1362 1402 1442 1442 2913 2949 2973 2988 3008", "structure_Å": "Zn1 0.00 0.00 2.10; C2 0.32 -0.16 4.04; H3 -0.51 -0.76 4.44; H4 0.24 0.86 4.45; C5 1.68 -0.80 4.33; H6 1.76 -1.81 3.90; H7 1.86 -0.88 5.41; H8 2.51 -0.20 3.91; Rh(s) 0.03 -1.59 0.01; Rh(s) -1.33 0.77 0.02; Rh(s) 1.39 0.77 0.01"}, "run_times": ["a search for a fragment's poses with the learned potential PET-MAD (72 atoms): 308 s on 16 vCPUs (AMD EPYC).", "relaxations with a learned potential, and not DFT (72 atoms): 23 s on one shared H100.", "rev-vdW-DF2 relaxation of a slab, 6 runs (64 to 72 atoms): 27 to 363 s each on 16 vCPUs (AMD EPYC, Intel Xeon).", "rev-vdW-DF2 single point on a slab, with a search for lower electronic states, 3 runs (64 to 72 atoms): 18 to 339 s each on 16 vCPUs (AMD EPYC).", "r²SCAN+rVV10 single point on a slab, with a search for lower electronic states, 2 runs (64 to 72 atoms): 101 to 156 s each on 16 vCPUs (AMD EPYC).", "optB88-vdW single point on a slab, with a search for lower electronic states, 2 runs (64 to 72 atoms): 40 to 89 s each on 16 vCPUs (AMD EPYC, Intel Xeon).", "RPBE single point on a slab, with a search for lower electronic states, 2 runs (64 to 72 atoms): 29 to 37 s each on 16 vCPUs (AMD EPYC).", "rev-vdW-DF2 force constants of an adsorbate by finite differences in the DFT code, 2 runs (72 atoms): 383 to 417 s each on 16 vCPUs (AMD EPYC)."]}